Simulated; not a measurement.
{"formula": "Cs4PaU3O12", "space_group": "Im-3m", "property": "band gap", "method": {"name": "HSE06, without phonons or spin–orbit coupling", "program": "dft", "known_error": "We have no test on such magnets, and in our tests on four magnetic dioxides of actinides HSE06 missed the measured gap by 0.3 eV on average."}, "notes": ["Spin–orbit coupling, which is left out, splits a partly filled f shell, and may change this gap markedly.", "The remaining notes are on the crystal's structure and ground state.", "Few compounds of Pa have been made, so a missing competing phase is likelier than usual.", "The ground state's moments on uranium are the spins alone, without the orbital moments that spin–orbit coupling brings. The real moments on uranium, and their order, may be quite different, or they may vanish.", "r²SCAN+U can choose the wrong magnetic order, or give one to a crystal that really has none."], "caution": "The crystal's structure or ground state is in some doubt; see the notes after the results.", "structure": {"cell": {"a": 8.8}, "sites": [["Cs", "8c", 0.25, 0.25, 0.25], ["Pa", "2a", 0, 0, 0], ["U", "6b", 0, 0.5, 0.5], ["O", "12d", 0.25, 0, 0.5], ["O", "12e", 0.2513, 0, 0]], "relaxed_in": "r²SCAN+U (U = 1 eV on uranium)", "starting_structure": "a calculated one from the Alexandria database"}, "values": {"band_gap_eV": 3.79, "gap_type": null, "least_direct_gap_eV": null, "band_gap_with_spin_orbit_eV": null, "sizes_of_the_largest_moments_within_atomic_spheres_μB": {"U": 0.92}}, "ground_state": {"method": "r²SCAN+U", "program": "dft", "energy_above_hull_meV_per_atom": 1, "band_gap_eV": 2.44, "band_gap_with_spin_orbit_eV": 2.03, "magnetic_order": "antiferromagnetic"}, "notes_on_the_results": {"notes": ["Whether the gap is direct is left open, since the calculated cell, of 40 atoms, is nearly 8 copies of a smaller one, whose bands it folds together.", "HSE06 with spin–orbit coupling isn't set up here for magnets. The change that the coupling makes in r²SCAN+U would leave a gap of 3.38 eV, but what it does to this partly filled shell there needn't hold in HSE06.", "The remaining notes are on the crystal's structure and ground state.", "The ground state's band edges weren't searched for again with spin–orbit coupling, so its gap with that may be too wide."]}, "run_times": {"this_property": ["HSE06 single point with band energies, 2 runs (40 atoms, 3×3×3 k-mesh, bands at 3 k-points, spin-polarised): 7.8 to 9.7 min each on 32 vCPUs (Intel Xeon).", "PBEsol+U single point, 2 runs (40 atoms, 4 k-points, spin-polarised): 40 to 42 s each on 4 vCPUs (Intel Xeon).", "PBEsol+U search for the lowest filling of the orbitals (40 atoms, 4 k-points, spin-polarised, light settings): 3.2 min on 4 vCPUs (Intel Xeon).", "Together these used 9.6 vCPU-hours."]}}